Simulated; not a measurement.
{"formula": "ZrCu5", "space_group": "F-43m", "property": "shifts of the vibrations at Γ with pressure", "method": {"name": "harmonic modes at Γ, from force constants by perturbation theory in r²SCAN, in cells with 2% less and more volume, with the shape and atoms relaxed", "program": "The DFT code, with our own scripts for the modes and their slopes", "known_error": "In our only test on a metal, Sb, the slope was nearly twice the measured one, while in 14 insulators without moments, half of 62 measured slopes, all under 10 cm⁻¹ per GPa, were met within 0.4."}, "notes": ["A Grüneisen parameter is −d ln ν/d ln V, and a slope is that times the frequency over the bulk modulus, both at zero pressure and 0 K.", "In our tests, two codes' Grüneisen parameters differed by up to 0.15 for lines above 170 cm⁻¹, and mostly by up to 0.4 for those from 90 to 150, and none under 90 was compared. For a line near 90 cm⁻¹ that pressure softens fast, they were −5.9 and −4.4.", "In our tests on 20 non-magnetic metals in r²SCAN, 1.5 times the k-points along each axis changed the highest line's Grüneisen parameter by 3% or less in 18, and by 10 and 14% in the other two.", "The k-points can move a metal's low modes far: in our tests a denser mesh raised one by half in one metal, and made a large imaginary one real in another."], "caution": "Some of these results are doubtful; see the notes after them.", "structure": {"cell": {"a": 6.824}, "sites": [["Zr", "4a", 0, 0, 0], ["Cu", "4c", 0.25, 0.25, 0.25], ["Cu", "16e", 0.6241, 0.6241, 0.6241]], "relaxed_in": "r²SCAN", "starting_structure": "a calculated one from the Materials Project"}, "values": {"highest_mode_slope_cm-1_per_GPa": 4.5, "highest_mode_gruneisen_parameter": 1.97, "least_gruneisen_parameter_of_modes_from_50_cm-1": 1.0, "modes": [{"frequency_cm-1": 108, "symmetry": "T1", "allowed_in": "neither Raman nor infrared", "gruneisen_parameter": 1.0, "slope_cm-1_per_GPa": 0.7, "kinetic_energy_and_motion": "Cu 100%"}, {"frequency_cm-1": 121, "symmetry": "T2", "allowed_in": "Raman and infrared", "gruneisen_parameter": 3.0, "slope_cm-1_per_GPa": 2.3, "kinetic_energy_and_motion": "Cu 99%"}, {"frequency_cm-1": 155, "symmetry": "T2", "allowed_in": "Raman and infrared", "gruneisen_parameter": 2.1, "slope_cm-1_per_GPa": 2.1, "kinetic_energy_and_motion": "Zr 73%, Cu 27%"}, {"frequency_cm-1": 200, "symmetry": "E", "allowed_in": "Raman", "gruneisen_parameter": 2.01, "slope_cm-1_per_GPa": 2.6, "kinetic_energy_and_motion": "Cu 100%"}, {"frequency_cm-1": 260, "symmetry": "T2", "allowed_in": "Raman and infrared", "gruneisen_parameter": 2.0, "slope_cm-1_per_GPa": 3.3, "kinetic_energy_and_motion": "Cu 96%"}, {"frequency_cm-1": 355, "symmetry": "A1", "allowed_in": "Raman", "gruneisen_parameter": 1.97, "slope_cm-1_per_GPa": 4.5, "kinetic_energy_and_motion": "Cu 100%"}], "bulk_modulus_GPa": 155}, "ground_state": {"method": "r²SCAN", "program": "dft", "energy_above_hull_meV_per_atom": 1, "magnetic_order": "none"}, "notes_on_the_results": {"notes": ["If it's really a metal, free electrons largely hide the infrared lines.", "A separate calculation of its harmonic spectrum, by frozen waves, found no imaginary mode at its own wavevectors."]}, "run_times": {"this_property": ["r²SCAN relaxation in a fixed cell, 3 runs (6 atoms, 10×10×10 k-mesh, 3 steps): 12 to 13 s each on 4 vCPUs (AMD EPYC), summing to 38 s.", "r²SCAN DFPT Γ-point phonons with their ground state, 3 runs (6 atoms, 10×10×10 k-mesh): 2.6 to 3.5 min each on 16 vCPUs (AMD EPYC), summing to 9.2 min.", "Together these used 2.5 vCPU-hours."]}}